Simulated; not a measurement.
{"formula": "In2AmTe4", "space_group": "Cccm", "property": "orbital make-up of the electronic states", "method": {"name": "r²SCAN+rVV10, with Löwdin's projections of the states", "program": "our DFT code", "known_error": "In our tests on 61 crystals, our DFT code and VASP agreed within 0.05 eV on a centre and 1 point on a share nine times in ten, but another choice of orbitals often changes a share by 10 to 60% of itself, and typically moves a centre by 0.1 eV, or by 0.3 for an early metal's d and 0.7 for a metal's p."}, "notes": ["Our DFT code projects the states on free atoms' orbitals, made orthogonal by Löwdin's method, and our own script averages over energy, so counts and shares are approximate.", "A shell's centre is the mean energy of the middle 80% of its filled states, over all its element's atoms, and its marks are the means around their 10% and 90% points. Its count includes its share of the bonds, so a formally empty shell has one too.", "Energies are from the Fermi level, and states are counted down to −12 eV, or −17 for In 5s, In 5p, Am 6d, Te 5s and Te 5p. A shell may have gaps between its marks, so its centre is a mean and needn't be a level. Weight in a distant band can pull a mark far out, and the centre too.", "In reality the 5f states of Am are much changed by spin–orbit coupling and by correlation, which are left out, so their figures are only a rough guide.", "Densities of states are of both spins, and are converged to about 5%, except beside narrow peaks and in dips. Those at the Fermi level are averaged over about 0.1 eV, so beside a steep edge they take in its tail.", "The rest of the states lies in shells that aren't named, such as most elements' outer s, or in no orbital, as between the atoms. Most metals' empty p shells aren't projected on, so their neighbours' counts and shares take in part of that weight.", "The d shell of Am is wide enough to take in part of the neighbours' states, so its weight in the filled states and at the Fermi level can be too high.", "These states are calculated without spin–orbit coupling, which would split In 5p and Te 5p.", "The remaining notes are on the crystal's structure and ground state.", "Nearly all the compounds of Am from which the hull is built are copies of like elements' compounds, so a missing competing phase is likelier than usual.", "A partly filled 5f shell has several states in r²SCAN, and a calculation can end in one that is up to 0.1 eV per atom above the lowest, with another gap and another ranking of the magnetic orders. In our tests, r²SCAN's volumes for metals with moments on americium ran from 4 to 15% too large. In our tests against measurement, r²SCAN bound trivalent americium too weakly, by about 0.8 eV for each Am atom, and tetravalent by 0.4. So it can make americium divalent where it really isn't.", "The ground state's moments on americium are the spins alone, without the orbital moments that spin–orbit coupling brings. In trivalent americium, the usual kind, the orbital moment cancels the spin, so americium may really have no moment.", "DFT can miss strong correlation in the 5f bands of americium, so the real states at the Fermi level may be quite different.", "r²SCAN+rVV10 can give a metal moments that are too large, or that the real one lacks, and can choose the wrong order."], "caution": "Some of these results are doubtful; see the notes after them.", "values": {"filled_shells": {"In 5s": {"electrons_per_atom": 1.1, "centre_eV": -6.53, "lower_mark_eV": -11.9, "upper_mark_eV": -3.5}, "In 5p": {"electrons_per_atom": 1.7, "centre_eV": null, "lower_mark_eV": null, "upper_mark_eV": -2.2}, "Am 6d": {"electrons_per_atom": 1.5, "centre_eV": null, "lower_mark_eV": null, "upper_mark_eV": -1.8}, "Am 5f": {"electrons_per_atom": 6.9, "centre_eV": -0.21, "lower_mark_eV": -0.5, "upper_mark_eV": -0.1}, "Te 5s": {"electrons_per_atom": 1.7, "centre_eV": -11.61, "lower_mark_eV": -12.5, "upper_mark_eV": -8.2}, "Te 5p": {"electrons_per_atom": 4.3, "centre_eV": -3.03, "lower_mark_eV": -5.6, "upper_mark_eV": -1.7}}, "states_at_the_fermi_level_per_eV_per_atom": 0.077, "mean_states_per_eV_per_atom_in_ranges_from_the_fermi_level": {"−1.5 to 0 eV": 0.71, "−0.3 to 0 eV": 3.3, "0 to 0.3 eV": null, "0 to 1.5 eV": 0.26}, "shares_at_the_fermi_level_percent": {"Am 5f": 86, "Te 5p": 9, "Am 6d": 2, "In 5s": 1, "In 5p": 1, "the rest": 1}, "states_at_the_fermi_level_per_eV_per_atom_of_its_element": {"In 5s": 0.004, "In 5p": 0.002, "Am 6d": 0.01, "Am 5f": 0.47, "Te 5s": 0.001, "Te 5p": 0.012}}, "structure": {"cell": {"a": 7.196, "b": 11.474, "c": 11.605}, "sites": [["In", "8l", 0.0032, 0.2683, 0], ["Am", "4a", 0, 0, 0.25], ["Te", "8k", 0.25, 0.25, 0.1881], ["Te", "8l", 0.2235, 0.9368, 0]], "relaxed_in": "r²SCAN+rVV10", "starting_structure": "a guess, made by putting other elements into another crystal's structure, with its cell estimated from like compounds, by learned potentials and a fit to DFT's volumes"}, "ground_state": {"method": "r²SCAN+rVV10", "program": "our DFT code", "energy_above_hull_meV_per_atom": 19, "magnetic_order": "antiferromagnetic", "kind_of_order_is_decided_in_this_method": false}, "notes_on_the_results": {"notes": ["Part of In 5p lies far down, among the s bands, which pull its lower mark down to −11.8 eV, and can pull its centre too, which comes out at −5.50 eV, so neither is given as a value.", "Part of Am 6d lies far down, among the s bands, which pull its lower mark down to −11.7 eV, and can pull its centre too, which comes out at −4.62 eV, so neither is given as a value.", "No value is given for the mean density of states from 0 to 0.3 eV, since the k-mesh may be too coarse for it.", "Averaged over about 0.1 eV, the curve that gives the ranges' means has 0.350 at its own Fermi level, so the figures at the Fermi level depend much on how the states are smeared and sampled.", "Within 1.5 eV of the Fermi level the density of states, per eV and atom and averaged over about 0.1 eV, is highest (4.61) at −0.20 eV. It stays above half of that from −0.33 to −0.12 eV. Unaveraged, it is under 0.002, as in a gap or a very light band, from about −1.19 to −0.34 eV.", "The remaining notes are on the crystal's structure and ground state.", "The magnetic order is undecided, since the lowest states are too close to rank with confidence.", "The ground state's bands, in r²SCAN+rVV10, touch or overlap only slightly, and that functional can close a real gap."]}, "run_times": {"this_property": ["Our DFT code, r²SCAN+rVV10 single point with density of states (28 atoms, 5×5×5 k-mesh, 10×10×10 k-mesh for the density of states, spin-polarised): 50 min on 16 vCPUs (Intel Xeon)."]}}